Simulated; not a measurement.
{"formula": "Li4Be3(PO4)3Cl", "space_group": "P-43n", "property": "dielectric response", "method": {"name": "r²SCAN perturbation theory, at 0 K", "program": "dft", "known_error": "In our tests against measurements, in r²SCAN, electronic permittivities of main-group and closed-shell compounds were typically 4% too high (65 crystals), and static ones under 20 were 4% off (85, mostly measured at room temperature)."}, "notes": ["The indices and the reflectance, at normal incidence, hold well below the gap and above the vibrations, and the polarisability is by Clausius and Mossotti's relation.", "Tensors have x along a and y in the plane of a and b, and a Born tensor is that of the atom at its site's listed position, with a row for each direction of the field.", "The listed frequencies are harmonic, at Γ and transverse, with each degenerate set given once. Stability away from Γ wasn't calculated.", "The static permittivity is for a cell that keeps its shape, so it leaves out any part from a piezoelectric strain.", "The remaining notes are on the crystal's structure and ground state.", "The gap in r²SCAN is typically 20 to 30% too narrow, by our tests."], "structure": {"cell": {"a": 8.013}, "sites": [["Li", "8e", 0.1745, 0.1745, 0.1745], ["Be", "6c", 0.25, 0.5, 0], ["P", "6d", 0.25, 0, 0.5], ["O", "24i", 0.085, 0.3649, 0.6434], ["Cl", "2a", 0, 0, 0]], "relaxed_in": "r²SCAN", "starting_structure": "a measured one from the Crystallography Open Database"}, "values": {"static_permittivity": 5.03, "electronic_permittivity": 2.41, "ionic_permittivity": 2.62, "refractive_index": 1.55, "principal_refractive_indices": [1.553, 1.553, 1.553], "birefringence": 0.0, "reflectance_below_the_gap": 0.047, "electronic_polarisability_Å3_per_formula_unit": 19.7, "static_permittivity_tensor": [[5.03, 0, 0], [0, 5.03, 0], [0, 0, 5.03]], "electronic_permittivity_tensor": [[2.41, 0, 0], [0, 2.41, 0], [0, 0, 2.41]], "born_charges_e": [{"site": "Li", "mean": 1.06, "tensor": [[1.06, -0.02, 0.04], [0.04, 1.06, -0.02], [-0.02, 0.04, 1.06]]}, {"site": "Be", "mean": 1.95, "tensor": [[2.22, 0, 0], [0, 1.82, 0.26], [0, -0.26, 1.82]]}, {"site": "P", "mean": 3.41, "tensor": [[3.58, 0, 0], [0, 3.32, -0.18], [0, 0.18, 3.32]]}, {"site": "O", "mean": -1.61, "tensor": [[-1.36, 0.18, 0.11], [0.23, -1.78, -0.64], [0.05, -0.67, -1.69]]}, {"site": "Cl", "mean": -0.98}], "infrared_active_frequencies_cm-1": [132, 150, 181, 243, 314, 326, 390, 392, 474, 520, 553, 579, 743, 789, 809, 1034, 1051, 1071], "permittivity_that_each_adds": [0.09, 0.01, 0.11, 0.03, 0.3, 0.11, 0.51, 0.03, 0.0, 0.0, 0.54, 0.01, 0.39, 0.01, 0.05, 0.31, 0.08, 0.03], "other_optical_frequencies_cm-1": [115, 166, 182, 221, 238, 256, 260, 295, 310, 312, 345, 360, 363, 386, 402, 402, 402, 452, 461, 506, 546, 547, 551, 611, 619, 651, 752, 767, 775, 808, 1004, 1030, 1035, 1055, 1075, 1133, 1158], "highest_polar_longitudinal_frequency_cm-1": 1157}, "ground_state": {"method": "r²SCAN", "program": "dft", "energy_above_hull_meV_per_atom": 0, "magnetic_order": "none"}, "notes_on_the_results": {"notes": ["Of the 2.62 that the ions add to the mean permittivity, 0.54 comes from the vibration at 553 cm⁻¹ (kinetic energy 57% O, 25% Be and 17% P), 0.51 from that at 390 cm⁻¹ (69% Li and 21% O) and 0.39 from that at 743 cm⁻¹ (77% Be and 19% O). The lowest vibration that adds 0.1 or more is at 181 cm⁻¹ (86% O), and adds 0.11. The polar vibrations' mean frequency, weighted by what each adds and taken over inverse squares, is 415 cm⁻¹. That leaves out those under 181 cm⁻¹, which together add only 0.10.", "The lowest optical vibration's kinetic energy is 87% Cl, and the highest one's 59% O and 39% P."]}, "run_times": {"this_property": ["r²SCAN DFPT Γ-point phonons, permittivity and Born charges with their ground state (46 atoms, 3×3×3 k-mesh, further k-points of its own for the field's response): 65 s on 16 vCPUs (AMD EPYC)."]}}